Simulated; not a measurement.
{"step": "Ru(CH3C(CH2)CHC(CH2)CH2)(dmpd)* → Ru(dmpd)* + CH3C(CH2)CHC(CH2)CH2*", "abbreviations": {"dmpd": "2,4-dimethylpentadienyl, C7H11"}, "face": "Ru(10-15)", "about": "Part of a network of reactions for the thermal atomic layer deposition of Ru on itself. The slab was cut from the crystal at rev-vdW-DF2's lattice (a = 2.711, c = 4.276 Å), and is 7.2 Å thick, with its lowest 50% of atoms held. It has narrow (0001) terraces, between steps of both close-packed sorts. In rev-vdW-DF2's tests of this slab with Cl, CO and an adatom, a finer k-mesh than the energies' moved an energy of adsorption by up to 0.01 eV (0.6%), a wider cell (where the site was the same) by 0.01 eV (0.6%), and more held layers by 0.13 eV (7.0%), where the percentages are of those energies' mean size.", "method": "Plane-wave PAW DFT in our DFT code. rev-vdW-DF2 made the structures and vibrations, from starts that learned potentials proposed, and r²SCAN+rVV10, optB88-vdW and RPBE are single points on those structures. optB88-vdW is close kin to rev-vdW-DF2, so their agreement shows little, and RPBE has no dispersion, so it binds large fragments too weakly. A star marks what is adsorbed. Each fragment is alone in its cell on a clean face, where a film that grows is crowded and rough. Energies are electronic, with no zero-point energy unless they say so. The slab is Ru100, with its lowest 50 atoms held, in a cell of 1.69 nm² by 25 Å, with a dipole correction. Its k-mesh is 2×2 shifted for structures and 2×2 shifted for energies, which are extrapolated from a Gaussian smearing of 0.2 eV. Each energy had a search for lower electronic states. rev-vdW-DF2's also tested for a magnet, and the other methods have spin only where it found one. Wavenumbers are with the slab held still, so by the reduced mass the stretch of a bond to one of its atoms is too low, by up to about half where that atom is much the lighter. Reactants and products are each at their lowest found, and apart, from runs that aren't among those timed here. Atoms count as bonded within 1.22 times the sum of their covalent radii plus 0.1 Å, and hollows of different stacking aren't told apart.", "search": "The learned potential PET-MAD began 32 scans, and refined the lowest, which it also tried at 24 other places. Another learned potential climbed from 32 copies of the lowest tops. DFT tried 3 of the lowest paths, and a lower one may exist. Moves between sites and conformers are taken to be faster than the step. One calculator jumped between all these structures, which is the likely cause of any warning on its trajectory's energy.", "known_errors": ["Against 15 barriers of small molecules on Ru, Rh, Ir and NiAl, derived from measurements (three are those of functionals that match molecular beams, one of them RPBE), the mean absolute error was 0.41 eV (46% of the mean size) in rev-vdW-DF2, 0.50 (55%) in r²SCAN+rVV10, 0.35 (39%) in optB88-vdW and 0.16 (18%) in RPBE. On average rev-vdW-DF2 put the 7 from the gas 0.56 eV (77%) too low, the 5 splittings on the surface 0.29 eV (31%) too low and the 3 recombinations 0.28 eV (22%) too high. In rev-vdW-DF2, 29 differences between them of over 0.2 eV (0.87 on average) were 58% off, and 86% had the right sign. So rev-vdW-DF2 missed our pass mark (0.2 eV and 25%, with differences under 50% off and 85% right in sign). RPBE met it. Trends between faces are barely tested. No measured case had a halogen, a precursor or a large ligand, or was on Mo or a silicide.", "In all 26 whole reactions that were checked against tabulated enthalpies (of metal halides, carbonyls and RuO₄), all four methods put the way from the gaseous precursor to the film too far uphill, by a mean 1.6 to 1.9 eV a molecule (47% to 57% of the mean size). Their spread doesn't show this error, and how it's shared among the steps is unknown.", "A random 162 steps were searched again on PET-MAD alone, about three times as hard and from another seed. In rev-vdW-DF2 its top was over 0.1 eV lower (about 14% of a typical barrier) in 24, and that much higher in 11. Only 10 of the lower ones were converged saddles that lead to the products, and those were at most 0.5 eV lower.", "As a test of the program alone, VASP made r²SCAN+rVV10 single points on the same structures for 1099 steps of smaller fragments without spin. Its barriers differed from our DFT code's by a mean 0.004 eV (0.6% of their mean size), and by at most 0.03."], "outcome": "On the lowest proposed path DFT couldn't converge this step's saddle, so the barrier is only an estimate, which may be too high or too low. The top is no stationary point: DFT relaxed it with its reacting coordinates held where PET-MAD's path was highest, and with springs on any other bond within the adsorbate that was about to part. Its distances from the slab were held too, as a first relaxation slid away from that point or was otherwise unsound. ", "reaction_energy_eV": {"rev-vdW-DF2": -0.89, "r²SCAN+rVV10": -0.96, "optB88-vdW": -0.93, "RPBE": -1.14, "range": "0.25 eV, 26% of their mean size (0.07 eV without RPBE)", "signs": "agree"}, "in_rev-vdW-DF2": {"apart": {"Ru(CH3C(CH2)CHC(CH2)CH2)(dmpd)*": "Ru to 5 Ru; C to 2 Ru (×2); C to 1 Ru (×8)", "Ru(dmpd)*": "Ru to 5 Ru; C to 1 Ru (×3); C to 2 Ru", "CH3C(CH2)CHC(CH2)CH2*": "C to 1 Ru (×5); C to 2 Ru"}, "at_the_top": {"bonds_to_the_slab_Å": {"Ru1–Ru(s)": [2.48, 2.58, 2.6, 2.6, 2.76], "C2–Ru(s)": [2.19], "C6–Ru(s)": [2.24], "C9–Ru(s)": [2.17], "C11–Ru(s)": [2.19], "C12–Ru(s)": [2.25, 2.36], "C19–Ru(s)": [2.2, 2.27], "H21–Ru(s)": [2.0], "C22–Ru(s)": [2.15]}, "own_bonds_Å": {"C2–C5": 1.45, "C5–C6": 1.44, "C5–C9": 1.45, "C9–C11": 1.46, "C11–C12": 1.44, "C11–C15": 1.52, "C19–H21": 1.14, "C19–C22": 1.45, "C22–C23": 1.52, "Ru1–C27": 2.38, "C22–C27": 1.5, "Ru1–C29": 2.17, "C27–C29": 1.45, "Ru1–C30": 2.21, "C29–C30": 1.44, "C29–C33": 1.51}, "bader_charge_e": -0.98, "bader_charges_e": {"Ru1": 0.18, "C2": -0.16, "C5": -0.04, "C6": -0.16, "C9": -0.13, "C11": -0.08, "C12": -0.25, "C15": 0.02, "C19": -0.27, "C22": -0.07, "C23": 0.02, "C27": -0.14, "C29": -0.09, "C30": -0.17, "C33": 0.03}, "work_function_eV": {"clean": 4.87, "with_it": 3.99}, "d_band_centre_of_the_bonded_atoms_when_clean_eV": -1.42, "largest_move_of_a_slab_atom_Å": 0.15, "structure_Å": "Ru1 0.00 0.00 0.59; C2 5.81 -0.30 1.27; H3 6.10 0.74 1.47; H4 6.62 -1.00 1.48; C5 4.50 -0.65 1.78; C6 3.51 0.38 1.94; H7 3.88 1.41 1.98; H8 2.70 0.17 2.64; C9 4.06 -2.01 2.03; H10 3.04 -2.09 2.43; C11 4.81 -3.25 1.91; C12 3.98 -4.38 1.60; H13 2.89 -4.31 1.67; H14 4.34 -5.40 1.86; C15 6.22 -3.46 2.42; H16 6.27 -3.17 3.48; H17 6.52 -4.52 2.33; H18 6.99 -2.88 1.88; C19 -3.54 -2.05 1.78; H20 -4.31 -2.51 2.41; H21 -2.57 -2.66 1.80; C22 -3.36 -0.61 1.93; C23 -4.26 0.08 2.95; H24 -5.26 -0.37 2.99; H25 -3.81 0.02 3.96; H26 -4.37 1.15 2.71; C27 -2.07 0.13 1.75; H28 -2.30 1.19 1.50; C29 -0.89 0.03 2.57; C30 0.04 1.12 2.49; H31 0.92 1.08 3.14; H32 -0.34 2.13 2.30; C33 -0.61 -1.16 3.46; H34 -0.84 -2.11 2.96; H35 -1.22 -1.10 4.38; H36 0.45 -1.18 3.76; Ru(s) -0.61 1.15 -1.52; Ru(s) 0.77 -1.34 -1.47; Ru(s) -1.90 -1.16 -0.76; Ru(s) 1.32 2.12 -0.12; Ru(s) 2.67 -0.16 -0.06; Ru(s) 5.27 -0.41 -0.85; Ru(s) 3.98 -2.68 -0.04; Ru(s) 5.32 -4.95 -0.11; Ru(s) -4.38 -0.96 0.07; Ru(s) -3.10 -3.39 0.01"}}, "notes": ["Whatever has over nine atoms other than H is in a wider cell than the rest. Each energy is taken against its own cell's clean slab."], "run_times": ["a search for a fragment's poses with the learned potential PET-MAD (136 atoms): 1,328 s on 16 vCPUs (AMD EPYC).", "a search for a step's saddles with the learned potential PET-MAD (136 atoms): 2,872 s on 16 vCPUs (AMD EPYC).", "rev-vdW-DF2 search for a saddle and its ends in our DFT code, with the learned potential PET-MAD choosing the steps, 3 runs (136 atoms): 5,762 to 32,765 s each on 16 vCPUs (Intel Xeon).", "rev-vdW-DF2 relaxation of a slab in our DFT code (100 atoms): 60 s on 16 vCPUs (AMD EPYC).", "rev-vdW-DF2 single point on a slab in our DFT code, with a search for lower electronic states, 3 runs (100 to 136 atoms): 44 to 1,899 s each on 16 vCPUs (AMD EPYC, Intel Xeon).", "r²SCAN+rVV10 single point on a slab in our DFT code, with a search for lower electronic states, 2 runs (100 to 136 atoms): 226 to 443 s each on 16 vCPUs (AMD EPYC).", "optB88-vdW single point on a slab in our DFT code, with a search for lower electronic states, 2 runs (100 to 136 atoms): 54 to 89 s each on 16 vCPUs (AMD EPYC).", "RPBE single point on a slab in our DFT code, with a search for lower electronic states, 2 runs (100 to 136 atoms): 59 to 176 s each on 16 vCPUs (Intel Xeon).", "searches for saddles and their ends with a learned potential, and not DFT (136 atoms): 52 s on one shared H100.", "rev-vdW-DF2 relaxation of a held top in our DFT code, with the learned potential PET-MAD choosing the steps, 2 runs (136 atoms): 180 to 453 s each on 16 vCPUs (AMD EPYC, Intel Xeon).", "rev-vdW-DF2 force constants of an adsorbate by finite differences in our DFT code, 6 runs (136 atoms): 1,417 to 3,306 s each on 16 vCPUs (AMD EPYC, Intel Xeon)."]}